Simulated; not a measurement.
{"formula": "Li2FeF6", "space_group": "P4_2/mnm", "property": "a calculation that gave no result", "of": {"calculation": "magnetocrystalline anisotropy", "settings": {"functional": "r2SCAN", "self-consistent": false}}, "method": {"name": "magnetocrystalline anisotropy, for the crystal as relaxed in r²SCAN+U (U = 2.5 eV on Fe)", "program": "dft"}, "notes": ["The remaining notes are on the crystal's structure and ground state.", "In our tests on five chlorides and bromides, the gap in r²SCAN with a U was up to 1.5 eV too narrow. We have tested no fluoride, whose gap may be several eV too narrow.", "r²SCAN+U can choose the wrong magnetic order, or give one to a crystal that really has none."], "structure": {"cell": {"a": 4.67, "c": 8.618}, "sites": [["Li", "4e", 0, 0, 0.3467], ["Fe", "2a", 0, 0, 0], ["F", "4f", 0.2933, 0.2933, 0], ["F", "8j", 0.3146, 0.3146, 0.347]], "relaxed_in": "r²SCAN+U (U = 2.5 eV on Fe)", "starting_structure": "a calculated one from the Materials Project"}, "ground_state": {"method": "r²SCAN+U", "program": "dft", "energy_above_hull_meV_per_atom": 0, "magnetic_order": "antiferromagnetic"}, "notes_on_the_results": {"notes": ["The anisotropy is not settled, since the spins' response to spin–orbit coupling comes out unstable. An unstable response may be the method's fault, or the calculated collinear order may be no minimum."]}, "run_times": {"this_calculation": ["r²SCAN single point with force-theorem magnetic anisotropy, stopped by an error, 3 runs (36 atoms, 54 k-points, spin-polarised): 99 s to 4.8 min each on 16 vCPUs, summing to 8.2 min."]}}